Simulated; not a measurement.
{"formula": "C14H14O3", "space_group": "P-1", "property": "Bader charges", "method": {"name": "r²SCAN+rVV10, with Bader's analysis of the density", "program": "our DFT code", "known_error": "In our tests on over 100 crystals, our DFT code's and VASP's mean charges of an element differed by 0.01 e in the median, and by about 0.3 e at most, in perchlorates, where our DFT code's match a calculation with all the electrons."}, "notes": ["Sites are numbered by element in the order of the structure's list, and are given only where an element's atoms differ by 0.05 e or more.", "A Bader charge is not an oxidation state: in a salt it's usually smaller, and in an alloy it also counts how the atoms share the space.", "Our own script averages the atoms' charges, and gives any maximum of the density on a bond between two like atoms of a non-metal or metalloid to those atoms.", "The remaining notes are on the crystal's structure and ground state.", "In a crystal of molecules, the gap in r²SCAN+rVV10 was typically 35 to 45% narrower than by G₀W₀ in our tests."], "structure": {"cell": {"a": 7.667, "b": 8.365, "c": 9.407, "alpha": 110.14, "beta": 107.13, "gamma": 96.94}, "sites": [["C", "2i", 0.0043, 0.3558, 0.2376], ["C", "2i", 0.0292, 0.0548, 0.2259], ["C", "2i", 0.0638, 0.8189, 0.8191], ["C", "2i", 0.0375, 0.284, 0.8701], ["C", "2i", 0.0765, 0.1137, 0.8677], ["C", "2i", 0.199, 0.4599, 0.3522], ["C", "2i", 0.212, 0.1152, 0.3639], ["C", "2i", 0.2128, 0.2668, 0.5154], ["C", "2i", 0.254, 0.9189, 0.9463], ["C", "2i", 0.2525, 0.1083, 0.9804], ["C", "2i", 0.2619, 0.4511, 0.5198], ["C", "2i", 0.3328, 0.0397, 0.5811], ["C", "2i", 0.3416, 0.2299, 0.6482], ["C", "2i", 0.4552, 0.3392, 0.7973], ["H", "2i", 0.1028, 0.7069, 0.1283], ["H", "2i", 0.1432, 0.3903, 0.9774], ["H", "2i", 0.089, 0.5741, 0.8136], ["H", "2i", 0.0693, 0.2392, 0.517], ["H", "2i", 0.045, 0.3024, 0.7626], ["H", "2i", 0.215, 0.5981, 0.3711], ["H", "2i", 0.2829, 0.8963, 0.0579], ["H", "2i", 0.2966, 0.4133, 0.2918], ["H", "2i", 0.1997, 0.5369, 0.5966], ["H", "2i", 0.3301, 0.1534, 0.329], ["H", "2i", 0.3665, 0.8862, 0.9002], ["H", "2i", 0.414, 0.5057, 0.5783], ["H", "2i", 0.4607, 0.7125, 0.1226], ["H", "2i", 0.5312, 0.5202, 0.1575], ["O", "2i", 0.2482, 0.9744, 0.4169], ["O", "2i", 0.3772, 0.2366, 0.085], ["O", "2i", 0.3863, 0.9466, 0.6496]], "relaxed_in": "r²SCAN+rVV10", "starting_structure": "a measured one from the Crystallography Open Database"}, "values": {"mean_charges_e": {"C": 0.2, "H": 0.06, "O": -1.19}, "charges_of_unlike_sites_e": {"C1": -0.04, "C2": -0.06, "C3": -0.04, "C4": 0.01, "C5": -0.03, "C6": 0.01, "C7": 0.42, "C8": 0.03, "C9": -0.05, "C10": 1.0, "C11": 0.03, "C12": 1.6, "C13": -0.06, "C14": -0.04, "H1": 0.03, "H2": 0.04, "H3": 0.04, "H4": 0.03, "H5": 0.03, "H6": 0.03, "H7": 0.05, "H8": 0.05, "H9": 0.03, "H10": 0.11, "H11": 0.13, "H12": 0.03, "H13": 0.08, "H14": 0.12, "O1": -1.11, "O2": -1.22, "O3": -1.23}, "mean_basin_volumes_Å3": {"C": 8.8, "H": 6.3, "O": 16.9}}, "ground_state": {"method": "r²SCAN+rVV10", "program": "our DFT code", "energy_above_hull_meV_per_atom": 206, "magnetic_order": "none"}, "notes_on_the_results": {"notes": ["The remaining notes are on the crystal's structure and ground state.", "Its volume ends 8% smaller than in the measured structure from which it began. The calculation leaves out thermal and zero-point expansion."]}, "run_times": {"this_property": ["Our DFT code, r²SCAN+rVV10 single point with Bader charges (62 atoms, 96 k-points): 58 s on 16 vCPUs (Intel Xeon)."]}}